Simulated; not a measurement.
{"reaction": "Pb(NMe2)4 → Pb(NMe2)3 + NMe2", "what": "Loss of NMe2 from tetrakis(dimethylamido)lead as a radical, in the gas", "ligands": {"NMe2": "dimethylamido"}, "about": "Each species is calculated as one uncharged molecule in vacuum, in its lowest form found, whatever its form in a real solid, liquid or vapour. Molecules are chosen to fill series, and some have never been made.", "series": ["Loss of NMe2 from M(NMe2)4 as a radical, in the gas", "Loss of X from PbX4 as a radical, in the gas", "Loss of NMe2 from Pb(NMe2)ₙ as a radical, in the gas"], "method": {"program": "The DFT code, in Gaussian basis sets, with all electrons and scalar relativity (X2C).", "structures": "Shapes, conformers and spins were searched with the learned potential OrbMol-v2. The lowest few of each spin were then relaxed in PBE0-D3(BJ), which also gave the harmonic vibrations. That used x2c-TZVPPall on C and H, and the energies' basis on other atoms.", "energies": "Single points on those structures, each with a search for lower electronic states, in x2c-TZVPPall (quadruple zeta from K on) with added diffuse functions, and with no counterpoise correction. Open shells are unrestricted, and so is a singlet where that lowers it. Each species has the spin that is lowest in ωB97M-V, which is the main method. ωB97M(2) is a double hybrid.", "CCSD(T)": "On restricted Hartree–Fock orbitals, in x2c-TZVPPall, plus MP2's change on going to x2c-QZVPPall with added diffuse functions. Hf to Hg instead have cc-pwCVTZ-PP and cc-pwCVQZ-PP, with core potentials. The valence is correlated, with any shells just under it, and the rest is frozen. It isn't extrapolated to a complete basis. Where CCSD(T)'s reference wasn't Hartree–Fock's lowest determinant, both runs of MP2 kept that reference, by maximum overlap. ", "thermal_terms": "An ideal gas at 1 bar, of rigid rotors with PBE0-D3(BJ)'s unscaled harmonic vibrations. The entropy of modes under about 100 cm⁻¹ is damped by Grimme's formula. Only one conformer counts, so entropies and free energies of floppy molecules are rough. All the methods share these terms, and the spin–orbit shift.", "charges_and_bond_orders": "Intrinsic charges and spin populations come from the DFT code's own form of intrinsic atomic orbitals, and bond orders are Wiberg–Mayer indices in similar orbitals.", "spin_orbit_coupling": "Its shift is that of self-consistent two-component PBE0, in a triple-zeta basis with spin–orbit core potentials on heavy atoms. A light degenerate radical has its first-order lowering instead, and a free F, Cl or Br atom has its hydride's shift plus that lowering (an atom's from the DFT code's built-in PBE atom)."}, "check_against_measurements": "This reaction counts as unchecked, as the check had too few cases like it. On 36 measured main-group bond enthalpies (nearly all to H, halogens or alkyls, and none of them to Ga or In), ωB97M-V is off by a mean of 10 kJ/mol (3.1%), and passes the marks that were set beforehand.", "check_of_the_search": "Of 139 random reactions that were searched again, with 2.5 times the effort and other random starts, 0 of 263 species and 2 of 32 saddles came out over 4 kJ/mol lower. The largest fall in a barrier was 41 kJ/mol (13%). The reaction enthalpies moved by a mean of 0.1 kJ/mol (0.04%). That leaves out 1 whose repeat hadn't ended.", "doubts": ["Some of these results are doubtful; see the notes after them."], "products_less_reactants": {"enthalpy_at_298_K_kJ_per_mol": {"ωB97M-V": 103.7, "PBE0-D3(BJ)": 72.3, "r²SCAN-D4": 40.2, "ωB97M(2)": 112.6, "CCSD(T)": 107.1}, "agreement": "The 5 values agree on its sign. They span 72 kJ/mol, or 70% of ωB97M-V's.", "its_parts_kJ_per_mol": {"ωB97M-V electronic energy": 117.0, "spin–orbit shift": 2.0, "PBE0-D3(BJ) zero-point energy": -16.6, "heating to 298 K": 1.3}, "PBE0-D3(BJ)_entropy_at_298_K_J_per_mol_K": 207, "ωB97M-V_Gibbs_energy_at_1_bar_kJ_per_mol": {"298 K": 42, "500 K": -3, "700 K": -48}, "D3(BJ)_dispersion's_part_of_PBE0's_value_kJ_per_mol": 14.7}, "the_broken_bond_in_PBE0-D3(BJ)": {"ligand": "NMe2", "distances_Å": {"Pb–N": 2.138}, "bond_order": 0.75, "relaxed_force_constant_N_per_m": 191, "ligand's_intrinsic_charge_e": -0.32, "ligand's_Bader_charge_e": -0.43, "electronic_energy_to_part_the_unrelaxed_fragments_kJ_per_mol": 166, "their_relaxation_afterwards_kJ_per_mol": {"the rest": -80, "the ligand": -2}}, "ceilings_on_the_rate": {"method": "A rough ceiling, as no path was searched: the equilibrium constant, times the rate at which the two products would rejoin if every collision of hard spheres 5 Å across did so, and at most kT/h. A barrier to rejoining, a change of spin or the need to line up makes the real rate lower, perhaps by powers of ten. It's the forward rate alone, in the high-pressure limit, so a small molecule at a reactor's pressure can be far slower, and a surface far faster. The rates aren't checked against measurements, and an error of 10 kJ/mol changes one 8-fold at 300 °C. The methods share their entropies, whose error can be tenfold too, and isn't in the spread.", "200 °C": {"log10_of_the_rate_per_s": {"ωB97M-V": 9.4, "PBE0-D3(BJ)": 12.9, "r²SCAN-D4": 13.0, "ωB97M(2)": 8.5, "CCSD(T)": 9.1}, "spread_across_methods_in_powers_of_ten": 4.5, "at the cap that kT/h sets": ["r²SCAN-D4"], "in_ωB97M-V": {"set_by": "the products' parting", "ΔH_kJ_per_mol": 102, "log10_of_the_prefactor_of_exp(−ΔH/RT)_per_s": 20.7}}, "300 °C": {"log10_of_the_rate_per_s": {"ωB97M-V": 11.5, "PBE0-D3(BJ)": 13.1, "r²SCAN-D4": 13.1, "ωB97M(2)": 10.7, "CCSD(T)": 11.2}, "spread_across_methods_in_powers_of_ten": 2.4, "at the cap that kT/h sets": ["PBE0-D3(BJ)", "r²SCAN-D4"], "in_ωB97M-V": {"set_by": "the products' parting", "ΔH_kJ_per_mol": 101, "log10_of_the_prefactor_of_exp(−ΔH/RT)_per_s": 20.8}}, "400 °C": {"log10_of_the_rate_per_s": {"ωB97M-V": 13.0, "PBE0-D3(BJ)": 13.1, "r²SCAN-D4": 13.1, "ωB97M(2)": 12.3, "CCSD(T)": 12.7}, "spread_across_methods_in_powers_of_ten": 0.9, "at the cap that kT/h sets": ["PBE0-D3(BJ)", "r²SCAN-D4"], "in_ωB97M-V": {"set_by": "the products' parting", "ΔH_kJ_per_mol": 100, "log10_of_the_prefactor_of_exp(−ΔH/RT)_per_s": 20.8}}}, "species": [{"species": "Pb(NMe2)4", "name": "tetrakis(dimethylamido)lead", "formula": "C8H24N4Pb", "spin": "singlet", "starts_relaxed": {"by the learned potential": 32, "by DFT, until clearly higher": 2}, "in_PBE0-D3(BJ)": {"bonds_to_the_centre": [{"ligand": "NMe2", "count": 4, "distances_Å": {"Pb–N": 2.138}, "bond_order": 0.75, "relaxed_force_constant_N_per_m": 191, "ligand's_intrinsic_charge_e": -0.32}], "angles_degrees": {"N–Pb–N": [104, 121]}, "centre's_charge_e": {"intrinsic": 1.28, "Bader": 1.71}, "dipole_moment_D": 0.02, "highest_filled_level_eV": -5.75, "orbital_gap_eV": 4.3, "zero_point_energy_kJ_per_mol": 853.0, "entropy_at_298_K_J_per_mol_K": 606, "strongest_harmonic_infrared_bands_[cm⁻¹,km/mol]": [[963, 353], [1221, 185], [2951, 829], [3009, 469], [3107, 103]], "atoms_Å": "Pb 0.000 0.000 0.000; C 0.225 0.103 -3.027; N 1.055 -0.076 -1.858; C 1.943 -1.209 -1.997; H -0.356 -0.792 -3.303; H 0.857 0.354 -3.890; H -0.477 0.927 -2.881; H 2.654 -1.018 -2.811; H 1.426 -2.153 -2.235; H 2.520 -1.362 -1.083; C 2.659 0.646 1.321; N 1.528 -0.240 1.476; C 1.048 -0.269 2.839; H 2.470 1.675 1.670; H 3.508 0.261 1.902; H 2.970 0.698 0.276; H 0.160 -0.898 2.924; H 1.822 -0.696 3.491; H 0.799 0.726 3.245; C -2.613 -1.507 -0.356; N -1.444 -1.498 0.493; C -0.896 -2.824 0.670; H -2.976 -0.491 -0.523; H -2.444 -1.973 -1.341; H -3.417 -2.072 0.133; H -0.663 -3.339 -0.276; H 0.017 -2.789 1.267; H -1.621 -3.451 1.207; C -1.989 2.052 1.029; N -1.145 1.802 -0.117; C -0.387 2.974 -0.493; H -2.750 2.799 0.768; H -2.510 1.141 1.331; H -1.446 2.439 1.907; H 0.284 2.750 -1.325; H 0.217 3.396 0.326; H -1.075 3.764 -0.824"}}, {"species": "Pb(NMe2)3", "name": "tris(dimethylamido)lead", "formula": "C6H18N3Pb", "spin": "doublet", "⟨S²⟩_in_ωB97M-V": 0.769, "starts_relaxed": {"by the learned potential": 32, "by DFT, until clearly higher": 3}, "in_PBE0-D3(BJ)": {"bonds_to_the_centre": [{"ligand": "NMe2", "count": 2, "distances_Å": {"Pb–N": 2.288}, "bond_order": 0.58, "relaxed_force_constant_N_per_m": 67, "ligand's_intrinsic_charge_e": -0.13}, {"ligand": "NMe2", "count": 1, "distances_Å": {"Pb–N": 2.204}, "bond_order": 0.75, "relaxed_force_constant_N_per_m": 164, "ligand's_intrinsic_charge_e": -0.44}], "angles_degrees": {"N–Pb–N": [77, 90]}, "centre's_charge_e": {"intrinsic": 0.7, "Bader": 1.08}, "centre's_intrinsic_spin_population": -0.06, "dipole_moment_D": 1.96, "highest_filled_level_eV": -5.14, "orbital_gap_eV": 2.38, "zero_point_energy_kJ_per_mol": 633.6, "entropy_at_298_K_J_per_mol_K": 533, "strongest_harmonic_infrared_bands_[cm⁻¹,km/mol]": [[1221, 289], [1406, 195], [2911, 371], [2931, 318], [2940, 228]], "atoms_Å": "Pb 0.000 0.000 0.000; C 2.450 -1.046 -1.818; N 1.184 -1.459 -1.305; C 0.574 -2.496 -2.073; H 3.162 -1.884 -1.828; H 2.878 -0.246 -1.209; H 2.382 -0.684 -2.859; H -0.443 -2.676 -1.723; H 0.537 -2.250 -3.147; H 1.153 -3.428 -1.986; C -1.334 -0.066 -3.011; N -0.502 0.683 -2.124; C 0.412 1.546 -2.799; H -1.911 -0.803 -2.453; H -0.748 -0.591 -3.784; H -2.026 0.603 -3.544; H -0.126 2.281 -3.416; H 1.080 0.996 -3.484; H 1.033 2.095 -2.087; C -1.599 -2.511 0.842; N -1.725 -1.372 -0.030; C -3.004 -0.732 0.143; H -1.721 -2.276 1.916; H -2.359 -3.271 0.606; H -0.621 -2.988 0.720; H -3.092 0.143 -0.509; H -3.823 -1.417 -0.125; H -3.207 -0.397 1.177"}}, {"species": "NMe2", "name": "dimethylaminyl radical", "formula": "C2H6N", "smiles": "C[N]C", "spin": "doublet", "⟨S²⟩_in_ωB97M-V": 0.754}], "notes_on_the_results": {"doubts": ["The DFT code warned of Pb(NMe2)3 in CCSD(T) (other roots, reference not lowest), so that method's value is less sure."]}, "run_times": ["search over shapes, conformers and spins, with the learned potential OrbMol-v2, 3 runs (9 to 37 atoms): 11 to 521 s each on 4 vCPUs (AMD EPYC).", "PBE0-D3(BJ) relaxations and vibrations, in the DFT code, 2 runs (28 to 37 atoms): 566 to 1,247 s each on 16 vCPUs (AMD EPYC, Intel Xeon).", "single points in four functionals, with PBE0's charges and bond orders, in the DFT code, 2 runs (28 to 37 atoms): 215 to 346 s each on 16 vCPUs (AMD EPYC).", "PBE0-D3(BJ) relaxations and vibrations, in the DFT code (9 atoms): 16 s on 4 vCPUs (AMD EPYC).", "single points in four functionals, with PBE0's charges and bond orders, in the DFT code (9 atoms): 31 s on 4 vCPUs (AMD EPYC).", "PBE0 single points without and with spin–orbit coupling, in the DFT code (37 atoms): 40 s on 16 vCPUs (AMD EPYC).", "CCSD(T) in a triple-zeta basis, and MP2 in a quadruple-zeta one, in the DFT code, 2 runs (28 to 37 atoms): 88 to 240 s each on one H200.", "PBE0 single points without and with spin–orbit coupling, in the DFT code (28 atoms): 200 s on 8 vCPUs (AMD EPYC).", "CCSD(T) in a triple-zeta basis, and MP2 in a quadruple-zeta one, in the DFT code (28 atoms): 377 s on one H100.", "PBE0 single points without and with spin–orbit coupling, in the DFT code (9 atoms): 23 s on 4 vCPUs (AMD EPYC).", "CCSD(T) in a triple-zeta basis, and MP2 in a quadruple-zeta one, in the DFT code (9 atoms): 28 s on 8 vCPUs (AMD EPYC).", "PBE0-D3(BJ) single points of the two unrelaxed fragments, in the DFT code (28 atoms): 27 s on 16 vCPUs (AMD EPYC)."]}